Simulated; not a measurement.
{"formula": "La6NTe5", "space_group": "C2/m", "property": "optical response and colour of a metal", "method": {"name": "r²SCAN+rVV10", "program": "dft", "known_error": "In our tests on 21 metals, its reflectance near 633 nm missed the measured one by 4 percentage points in the median, but by 19 to 28 in copper, TiN and AuAl₂, and in an earlier test by 38 in VN."}, "notes": ["The spectrum is that of independent particles, without local fields or spin–orbit coupling. The free electrons' damping isn't calculated, but taken as 0.1 eV. The transitions between bands are smeared by 0.1 eV, and their lifetimes, which would smooth peaks and dips, are left out.", "A reflectance is a flat surface's at normal incidence, and the colour is that of its mirror reflection in daylight. They and ε are means over polarisations. The film is free-standing and has that mean ε, and the sunlight is AM1.5G. The sphere is far smaller than the wavelength, and a value for a range is a mean over photon energy. The dip is the lowest clear local minimum from 390 to 750 nm, and its place is only rough.", "r²SCAN+rVV10 misplaces the f levels of La, so the transitions from or to them are unreliable.", "The lowest plasmon is taken as the first energy at which ε₁ rises through zero with an ε₂ under 2, or under 5 if that zero is sharp. The strongest peak of energy loss can lie far higher. Over 8 eV ε₁ often grazes zero, so the plasmon can be many eV wide, and another zero could have counted. Its energy hasn't been tested against measurement."], "values": {"unscreened_plasma_energy_of_free_electrons_eV": 2.72, "least_unscreened_plasma_energy_over_polarisations_eV": 2.59, "polarisation_of_plasmon_and_onset": "in the direction in which the crystal conducts best", "lowest_plasmon_eV": 11.01, "interband_onset_eV": null, "reflectance_percent": {"450 nm": 25, "550 nm": 19, "633 nm": 15, "650 nm": 15}, "permittivity_at_633_nm": {"ε1": 3.3, "ε2": 2.7}, "dip_in_reflectance": {"wavelength_nm": 660, "reflectance_percent": 15}, "interband_ε2": {"0.5 eV": 21, "0.75 eV": 25, "1 eV": 13, "1.25 eV": 6.2, "1.5 eV": 3.5, "2 eV": 2.6, "3 eV": 4.6, "5 eV": 8.5}, "colour_CIELAB": {"L*": 51, "a*": -3, "b*": -11, "C*": 12}, "sunlight_absorbed_by_an_opaque_piece_percent": 63, "daylight_through_a_10_nm_film_percent": 72, "width_of_hyperbolic_range_eV": 0.0, "absorption_of_a_small_sphere_in_water_um2_per_um3": {"400 to 700 nm": 9.6, "700 to 1350 nm": 19}, "mean_interband_ε2_from_800_to_2500_nm": 13}, "structure": {"cell": {"a": 7.746, "b": 13.311, "c": 7.629, "beta": 109.39}, "sites": [["La", "4i", 0.2123, 0, 0.7647], ["La", "8j", 0.2113, 0.1426, 0.2128], ["N", "2a", 0, 0, 0], ["Te", "2d", 0, 0.5, 0.5], ["Te", "4g", 0, 0.3366, 0], ["Te", "4h", 0, 0.1833, 0.5]], "relaxed_in": "r²SCAN+rVV10", "starting_structure": "a calculated one from the Alexandria database"}, "ground_state": {"method": "r²SCAN+rVV10", "program": "dft", "energy_above_hull_meV_per_atom": 93, "magnetic_order": "none"}, "notes_on_the_results": {"notes": ["The free electrons' plasma energy is 2.72 eV (2.9 at 25° from a, 2.6 at 45° from c and 2.6 along b). The plasmon is given for light polarised in the direction in which the crystal conducts best. That polarisation's ε₁ first rises through zero at 1.67 eV, but with an ε₂ of 3.0 that is too damped to count as a plasmon. With such a loss a zero counts only if its width is under a fifth of its energy, and this one's width is 0.54 eV. The lowest zero that is sharp, or has little loss, is the plasmon at 11.01 eV.", "Up to 8 eV, the mean ε₂ of the transitions between bands has a local peak of 10 at 4.4 eV. For light polarised in the direction in which the crystal conducts best, the ε₂ of the transitions between bands is already over 1 at 0.3 eV, the lowest energy that is looked at, so no onset is given. A clear window, in which it stays under 1 just above the plasmon, is looked for only where the plasmon lies under 5 eV.", "At 633 nm, depending on the polarisation, the reflectance runs from 14 to 17%, a contrast of 3 points.", "Between 0.5 and 5 eV, a small sphere of it in water absorbs with its most prominent peak at 1.46 eV, where its cross-section for each volume is 34 μm² per μm³ and ε is −2.9 + 4.1i for the polarisation that absorbs most. By 5 eV that cross-section has risen further, to 42. The sphere's plasmon needs ε₁ near −3.5 and a small ε₂.", "From 5.96 eV to 6.25 eV, ε₁ is negative for one polarisation and positive for another, and that is the widest of several such stretches. But to count as hyperbolic it has to be larger in size than ε₂ in both, and no such range is 0.05 eV wide. Within that stretch it comes nearest at 6.17 eV, where ε is −0.46 + 8.5i perpendicular to the bc plane and 0.48 + 8.8i along b."]}, "run_times": {"this_property": ["r²SCAN+rVV10 single point with independent-particle optics (12 atoms, 192 k-points, 48-point k-mesh for the optics, 249 bands, k·p interpolation between the k-points): 63 s on 16 vCPUs (AMD EPYC)."]}}